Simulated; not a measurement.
{"formula": "La3CuAu2In3", "space_group": "P-62m", "property": "Mössbauer parameters", "of": {"nucleus": "197Au"}, "method": {"name": "r²SCAN", "program": "dft", "known_error": "Those of linear gold(I) were 11 to 38% too small, and those of square-planar gold(III) up to 1.9 mm/s off, most of all where the measured one is near zero."}, "notes": ["Spin–orbit coupling is left out, which can move the gradients at and beside Au and In. In our tests it moved some heavy elements' by next to nothing, and Bi's in Bi₂Se₃ by over half.", "The line was fitted to shifts from −1.47 to +2.45 mm/s, so one outside that range may be further off."], "structure": {"cell": {"a": 7.848, "c": 4.194}, "sites": [["La", "3f", 0.4131, 0, 0], ["Cu", "1a", 0, 0, 0], ["Au", "2d", "1/3", "2/3", 0.5], ["In", "3g", 0.766, 0, 0.5]], "relaxed_in": "r²SCAN", "starting_structure": "a guess, made by putting other elements into another crystal's structure, and relaxing or resizing it with learned potentials"}, "values": {"sites": {"Au": {"isomer_shift_mm_per_s": null, "quadrupole_splitting_mm_per_s": 2.81, "Vzz_1e21_V_per_m2": 26.5, "asymmetry": 0, "Vzz_axis": "along c"}}}, "ground_state": {"method": "r²SCAN", "program": "dft", "energy_above_hull_meV_per_atom": 0, "magnetic_order": "none"}, "notes_on_the_results": {"notes": ["The parameters are for atoms at rest. Velocities are for the γ ray of 77.3 keV. The splitting has the sign of eQVzz, for the ground level's tabulated quadrupole moment Q of +547 mb (Stone, IAEA, INDC(NDS)-0833, 2021).", "At Au the isomer shift comes out as +6.21 mm/s.", "By Löwdin's projections in the DFT code, Au's d orbitals hold 9.55 electrons, and dxy + dx²−y² − (dxz + dyz)/2 − dz² is +0.01, with z along the axis of Vzz. These counts move charge from anions to cations, so they compare only between sites with like neighbours, and to about 0.03 electron. A positive imbalance makes Vzz more positive, but uneven p orbitals, which aren't counted, often outweigh it.", "The isomer shift is against a source in Pt, from the density at the nucleus by a straight line that is fitted to the measured shifts of 12 sites. It misses those by nearly a fifth of their range, so the shift isn't given as a value."]}, "run_times": {"this_property": ["r²SCAN single point with electric field gradients (9 atoms, 2,420 k-points): 3.6 min on 4 vCPUs (Intel Xeon).", "r²SCAN single point with electric field gradients on a coarser k-mesh as a check (9 atoms, 960 k-points): 33 s on 4 vCPUs (AMD EPYC).", "r²SCAN single point (9 atoms, 588 k-points): 61 s on 4 vCPUs (AMD EPYC).", "Together these used 21 vCPU-minutes."]}}